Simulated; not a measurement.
{"formula": "CaEu3Nb2O9", "space_group": "P-3m1", "property": "refractive index and optical absorption", "method": {"name": "r²SCAN by independent particles, moved to HSE06's gap, without excitons, local fields, phonons or spin–orbit coupling", "program": "dft", "known_error": "We have no test on magnets, and in our tests on 54 other crystals with direct gaps over 1.2 eV, it missed the refractive index measured below the gap by 3% on average."}, "notes": ["The onsets share the error of HSE06's gap. In our tests on three rock-salt chalcogenides of divalent europium, HSE06's gap was 1 to 1.5 eV narrower than the measured one, and we have no test on its other compounds.", "The remaining notes are on the crystal's structure and ground state.", "r²SCAN can make the volume of a compound of divalent Eu 5% too small.", "r²SCAN puts europium's filled 4f states too high, so the real gap may be much wider than r²SCAN's.", "r²SCAN can choose the wrong magnetic order, or give one to a crystal that really has none."], "caution": "Some of these results are doubtful; see the notes after them.", "values": {"refractive_index_at_long_wavelengths": 2.26, "electronic_permittivity": 5.12, "refractive_index_at_589_nm": 2.63, "refractive_index_at_589_nm_by_polarisation": {"across c": 2.69, "along c": 2.5}, "birefringence_at_long_wavelengths": 0.147, "birefringence_at_589_nm": 0.193, "abbe_number": null, "onset_of_direct_absorption_at_1_per_μm_eV": 1.72, "onset_above_band_gap_eV": 0.0, "onset_of_direct_absorption_at_10_per_μm_eV": 2.12, "direct_absorption_at_589_nm_per_μm": 9.3, "efficiency_of_an_ideal_solar_cell_0.5_μm_thick_by_direct_absorption_percent": 28.3}, "structure": {"cell": {"a": 5.745, "c": 7.462}, "sites": [["Ca", "1a", 0, 0, 0], ["Eu", "1b", 0, 0, 0.5], ["Eu", "2d", "1/3", "2/3", 0.228], ["Nb", "2d", "1/3", "2/3", 0.6772], ["O", "3f", 0.5, 0, 0.5], ["O", "6i", 0.1686, 0.8314, 0.8009]], "relaxed_in": "r²SCAN", "starting_structure": "a guess, made by putting other elements into another crystal's structure, and relaxing or resizing it with learned potentials"}, "ground_state": {"method": "r²SCAN", "program": "dft", "energy_above_hull_meV_per_atom": 66, "magnetic_order": "ferromagnetic", "kind_of_order_is_decided_in_this_method": false}, "notes_on_the_results": {"notes": ["Every transition is moved up by 1.55 eV, which makes the least direct gap 1.72 eV, as in HSE06. That is also its band gap.", "The transition across r²SCAN's least direct gap, at Γ, is weak: its Kane energy 2|p|²/m is 0.04 eV, as a mean over polarisations (0.05 across c and 0.01 along c). That is summed over the 3 transitions within about 0.03 eV of the lowest. No transition at that point up to 3.0 eV higher has a mean Kane energy of 1 eV.", "The polarisations' onsets lie close together: their spread, from where one reaches 1 per μm to where all do, is 0.07 eV.", "Up to 9 eV, the mean ε₂, smoothed by 0.1 eV, has peaks of 2.9 at 2.4 eV and 6.9 at 7.4 eV.", "Light of 589 nm lies above the direct gap, so the index there is the real part of a complex one, which we haven't tested and which can change fast with the wavelength. The mean index doesn't rise from 656 nm to 486, where it is 2.60 and 2.18, so it has no Abbe number.", "Sunlight (AM1.5G) offers 21.9 mA/cm² above the band gap of 1.72 eV, of which a film 500 nm thick on a mirror, with no reflection at its front, absorbs 21.6. With only the radiative loss of a perfect absorber with that gap, a film's efficiency would be 28.3%. That is as uncertain as the absorption near the edge.", "The shift exceeds the gap that it corrects, so the strength of the absorption near the edge is uncertain. Where that absorption is strong, the index is uncertain too, even at long wavelengths. In a magnet one shift for all transitions is crude, and those within an ion's own shell, which colour many such crystals, are missing. r²SCAN misplaces the f levels of Eu, so the transitions from or to them are unreliable.", "The remaining notes are on the crystal's structure and ground state.", "Going by its formulas, the lowest mixture of competing phases holds more trivalent Eu than the crystal does. r²SCAN binds that ion too weakly, and so puts the crystal too low against that mixture.", "The magnetic order is undecided, since the lowest states are too close to rank with confidence."]}, "run_times": {"this_property": ["HSE06 single point with band energies (15 atoms, 36 k-points, bands at 3 k-points, spin-polarised): 24 s on 16 vCPUs (AMD EPYC).", "r²SCAN single point with independent-particle optics (15 atoms, 288 k-points, 178 bands, k·p interpolation between the k-points, spin-polarised): 62 s on 16 vCPUs (Intel Xeon).", "r²SCAN single point with independent-particle optics (15 atoms, 288 k-points, 1 k-point for the optics, 69 empty bands, spin-polarised): 71 s on 16 vCPUs (Intel Xeon).", "Together these used 42 vCPU-minutes."]}}